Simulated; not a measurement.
{"formula": "Sr3Hg2", "space_group": "P4/mbm", "property": "electric field gradients and quadrupole couplings", "method": {"name": "r²SCAN", "program": "dft", "known_error": "These runs use's own PAW data, which differ from the ground state's."}, "notes": ["The gradients are for atoms at rest. Vzz is the tensor's principal value of largest size. A coupling is the size of eQVzz/h, for the isotope's tabulated quadrupole moment Q (Stone, IAEA, INDC(NDS)-0833, 2021). A site's number counts its element's sites in the structure's order.", "Spin–orbit coupling is left out, which can move the gradients at and beside Hg. In our tests it moved some heavy elements' by next to nothing, and Bi's in Bi₂Se₃ by over half.", "We haven't compared a gradient at Hg with measurement, so the known error doesn't cover it."], "caution": "Some of these results are doubtful; see the notes after them.", "values": {"sites": {"Sr1": {"Vzz_1e21_V_per_m2": 2.96, "asymmetry": 0.0, "isotope": "87Sr", "quadrupole_coupling_size_MHz": 21.9, "highest_NQR_line_MHz": 3.64}, "Sr2": {"Vzz_1e21_V_per_m2": 2.64, "asymmetry": 0.7, "isotope": "87Sr", "quadrupole_coupling_size_MHz": 19.5, "highest_NQR_line_MHz": 3.11}, "Hg": {"Vzz_1e21_V_per_m2": 8.01, "asymmetry": 0.8, "Vzz_axis": "at right angles to c", "isotope": "201Hg", "quadrupole_coupling_size_MHz": 75.0, "highest_NQR_line_MHz": 41.3}}}, "structure": {"cell": {"a": 8.89, "c": 4.604}, "sites": [["Sr", "2a", 0, 0, 0], ["Sr", "4h", 0.1561, 0.6561, 0.5], ["Hg", "4g", 0.3613, 0.8613, 0]], "relaxed_in": "r²SCAN", "starting_structure": "a calculated one from the Materials Project"}, "ground_state": {"method": "r²SCAN", "program": "dft", "energy_above_hull_meV_per_atom": 5, "magnetic_order": "none"}, "notes_on_the_results": {"notes": ["At Sr1 and Sr2, a coarser mesh of k-points may change the gradient by up to a quarter, or by 0.04 × 10²¹ V/m² where it is small."]}, "run_times": {"this_property": ["r²SCAN single point with electric field gradients (10 atoms, 1,078 k-points): 91 s on 4 vCPUs (Intel Xeon).", "r²SCAN single point with electric field gradients on a coarser k-mesh as a check (10 atoms, 504 k-points): 34 s on 4 vCPUs (Intel Xeon).", "Together these used 8.3 vCPU-minutes."]}}